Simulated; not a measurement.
{"formula": "Ba2SbSe3", "space_group": "Immm", "property": "optical response and colour of a metal", "method": {"name": "r²SCAN+rVV10", "program": "dft", "known_error": "In our tests on 21 metals, its reflectance near 633 nm missed the measured one by 4 percentage points in the median, but by 19 to 28 in copper, TiN and AuAl₂, and in an earlier test by 38 in VN."}, "notes": ["The spectrum is that of independent particles, without local fields or spin–orbit coupling. The free electrons' damping isn't calculated, but taken as 0.1 eV. The transitions between bands are smeared by 0.1 eV, and their lifetimes, which would smooth peaks and dips, are left out.", "A reflectance is a flat surface's at normal incidence, and the colour is that of its mirror reflection in daylight. They and ε are means over polarisations. The film is free-standing and has that mean ε, and the sunlight is AM1.5G. The sphere is far smaller than the wavelength, and a value for a range is a mean over photon energy. The dip is the lowest clear local minimum from 390 to 750 nm, and its place is only rough.", "The lowest plasmon is taken as the first energy at which ε₁ rises through zero with an ε₂ under 2, or under 5 if that zero is sharp. The strongest peak of energy loss can lie far higher."], "structure": {"cell": {"a": 4.215, "b": 5.366, "c": 17.257}, "sites": [["Ba", "4i", 0, 0, 0.3521], ["Sb", "2a", 0, 0, 0], ["Se", "2d", 0.5, 0, 0.5], ["Se", "4i", 0, 0, 0.165]], "relaxed_in": "r²SCAN+rVV10", "starting_structure": "a calculated one from the Alexandria database"}, "values": {"unscreened_plasma_energy_of_free_electrons_eV": 2.56, "least_unscreened_plasma_energy_over_polarisations_eV": 0.25, "polarisation_of_plasmon_and_onset": "along a", "lowest_plasmon_eV": 1.4, "interband_onset_eV": null, "width_of_clear_window_above_plasmon_eV": 1.73, "reflectance_percent": {"450 nm": 26, "550 nm": 19, "633 nm": 30, "650 nm": 31}, "permittivity_at_633_nm": {"ε1": 4.0, "ε2": 2.4}, "dip_in_reflectance": {"wavelength_nm": 530, "reflectance_percent": 18}, "interband_ε2": {"0.5 eV": 0.77, "0.75 eV": 4.8, "1 eV": 20, "1.25 eV": 8.6, "1.5 eV": 4.5, "2 eV": 2.4, "3 eV": 4.9, "5 eV": 4.9}, "colour_CIELAB": {"L*": 54, "a*": 14, "b*": -6, "C*": 15}, "sunlight_absorbed_by_an_opaque_piece_percent": 62, "daylight_through_a_10_nm_film_percent": 74, "width_of_hyperbolic_range_eV": 1.02, "absorption_of_a_small_sphere_in_water_um2_per_um3": {"400 to 700 nm": 11, "700 to 1350 nm": 11}, "mean_interband_ε2_from_800_to_2500_nm": 9.3}, "ground_state": {"method": "r²SCAN+rVV10", "program": "dft", "energy_above_hull_meV_per_atom": 99, "magnetic_order": "none"}, "notes_on_the_results": {"notes": ["The free electrons' plasma energy is 2.56 eV (3.2 along a, 3.1 along b and 0.2 along c). The plasmon is given for light polarised along a, where the crystal conducts best. With the transitions between bands, the lowest plasmon lies at 1.40 eV, where that polarisation's ε₁ rises through zero and ε₂, with the free electrons' part, is 0.65. By axis, the lowest plasmons are: 1.40 eV along a, 2.21 eV (a zero at 0.53 eV is too damped) along b and none under 8 eV along c.", "Up to 8 eV, the mean ε₂ of the transitions between bands has local peaks of 23 at 1.0 eV, 9.7 at 3.3 eV and 6.6 at 5.6 eV. For light polarised along a, the ε₂ of the transitions between bands is already over 1 at 0.3 eV, the lowest energy that is looked at, so no onset is given. But it falls under 1 higher up. Counting only energies below 5 eV, it stays there longest from 0.44 eV, and that stretch ends at 3.13 eV. It stays under 1 from the plasmon up to 3.13 eV, which is a clear window of 1.73 eV.", "At 633 nm, by axis, ε is 2.6 + 0.70i along a, −3.0 + 3.9i along b and 12 + 2.7i along c. Depending on the polarisation, it reflects 6% along a, 50% along b and 32% along c, a contrast of 44 points.", "Between 0.5 and 5 eV, a small sphere of it in water absorbs with its most prominent peak at 1.10 eV, where its cross-section for each volume is 46 μm² per μm³ and ε is −3.4 + 0.84i for the polarisation that absorbs most. The sphere's plasmon needs ε₁ near −3.5 and a small ε₂.", "From 0.3 eV, the lowest energy that is looked at, to 1.32 eV the crystal is hyperbolic: ε₁ is negative for one polarisation and positive for another, and in both larger in size than ε₂. The loss matters least at 0.81 eV, where ε is −11 + 2.0i along a, 52 + 39i along b and 11 + 0.11i along c. Its upper end is set by the negative ε₁, and just beyond it ε is −0.59 + 0.66i along a. The next widest such range is from 1.43 to 1.86 eV."]}, "run_times": {"this_property": ["r²SCAN+rVV10 single point with independent-particle optics (6 atoms, 336 k-points, 84-point k-mesh for the optics, 105 bands, k·p interpolation between the k-points): 2.9 min on 4 vCPUs (Intel Xeon)."]}}